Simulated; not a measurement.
{"formula": "InAl4Sb5", "space_group": "Imm2", "property": "point defect", "of": {"defect": "Co on In's site"}, "method": {"name": "r²SCAN+rVV10 supercell at one k-point, searched from several starting structures in PBEsol, corrected for its size, and set against HSE06's band edges", "program": "VASP 6.6.1, with our DFT code for the band edges and the permittivity, and pydefect 0.10.1 for the correction", "known_error": "Twenty-nine levels of Ti to Cu, nearly all in tetrahedral semiconductors, were 0.2 eV from measured ones on average, but both in gaps of over 3.5 eV were 0.8 too high; formation energies were 0.5 eV off for Schottky and Frenkel pairs, nearly all in halides, and a like calculation of neutral oxygen vacancies was 0.8 eV off."}, "notes": ["Charges from +2 to −4 were calculated, in a supercell of 50 atoms whose images lie 10.8 Å apart. There, at one mean-value k-point, away from Γ, VASP relaxed 34 defect structures with PBEsol, and then, with r²SCAN+rVV10, the best at each charge that the defect held. A relaxation stops, often at its first step in the second functional, once it is predicted to gain under 4 meV more in the first or 8 meV in the second, and that gain is counted. One that runs out of steps may have up to 50 meV left. The size correction (after Kumagai and Oba) uses a static permittivity of 12.3.", "An electron that might trap itself beside it wasn't sought. Only the nearest neighbours are listed, so longer bonds may be left out.", "The remaining notes are on the crystal's structure and ground state.", "The gap in r²SCAN+rVV10 is typically 20 to 30% too narrow, by our tests.", "With spin–orbit coupling a gap in r²SCAN+rVV10 is usually too narrow, so it needn't be nearer the real one than the gap without."], "caution": "Some of these results are doubtful; see the notes after them.", "values": {"host_band_gap_eV": 1.6, "stable_charges": [0, -1, -2], "transition_levels": [{"charges": "0/-1", "above_valence_band_eV": 0.03, "below_conduction_band_eV": 1.57}, {"charges": "-1/-2", "above_valence_band_eV": 1.35, "below_conduction_band_eV": 0.25}], "formation_energy_with_fermi_level_at_valence_band_top_eV": {"0": 2.2, "-1": 2.23, "-2": 3.58, "-3": 5.89}, "formation_energy_with_fermi_level_in_mid_gap_eV": 1.43, "growth_for_these_energies": {"favours_the_defect": "most", "chemical_potentials_from_elements_at_0_K_eV": {"Co": -0.59, "In": -0.41}, "in_equilibrium_with": ["elemental Sb", "solid AlSb from the Materials Project", "solid CoAl from the Materials Project"]}, "unpaired_electrons": {"0": 2, "-1": 3, "-2": 2}, "capture_of_a_carrier": {"charge_before": -2, "captures": "hole", "zero_phonon_line_eV": 1.35, "relaxation_energy_eV": 0.12, "mean_phonon_energy_meV": 18, "huang_rhys_factor": 6.6, "classical_barrier_to_nonradiative_capture_eV": 3.19, "emission_peak_if_radiative_eV": 1.23, "emission_width_at_300_K_eV": 0.19}}, "structure": {"cell": {"a": 4.401, "b": 22.021, "c": 6.23}, "sites": [["In", "2a", 0, 0, 0], ["Al", "4d", 0, 0.2021, 0.0005], ["Al", "4d", 0, 0.3975, 0.9989], ["Sb", "2b", 0, 0.5, 0.2244], ["Sb", "4d", 0, 0.1053, 0.2564], ["Sb", "4d", 0, 0.3, 0.2548]], "relaxed_in": "r²SCAN+rVV10", "starting_structure": "a calculated one, made by putting other elements into a structure from the Materials Project or the Crystallography Open Database and relaxing it with the learned potential PET-OMat"}, "ground_state": {"method": "r²SCAN+rVV10", "program": "our DFT code", "energy_above_hull_meV_per_atom": 3, "magnetic_order": "none"}, "notes_on_the_results": {"notes": ["Aligned by the mean electrostatic potential, HSE06's valence-band top lies 0.18 eV below r²SCAN+rVV10's, and its conduction-band bottom 0.15 eV above r²SCAN+rVV10's, whose gap is 1.27 eV with the supercell's settings. These values leave out spin–orbit coupling, which narrows the ground state's gap by 0.18 eV. Unless it is said below, a deep level stays put while those edges move, so its depth changes by that edge's shift.", "At a charge of 0 the hole has a wide orbital made of the band's own states, so that hole's energy is counted from the valence-band top, and moves with it from r²SCAN to HSE06.", "At a charge of 0, with two unpaired electrons and 91% of the atoms' spin on one Co, it has 4 Sb at 2.52 to 2.56 Å, where In had 4 Sb at 2.80 Å. At a charge of −1, with three unpaired electrons and 89% of the atoms' spin on one Co, it has 4 Sb at 2.54 to 2.58 Å, where In had 4 Sb at 2.80 Å. At a charge of −2, with two unpaired electrons and 95% of the atoms' spin on one Co, it has 4 Sb at 2.51 to 2.56 Å, where In had 4 Sb at 2.80 Å.", "These energies put the crystal 3 meV per atom above its competing phases of other formulas, which is within the functional's error, so it is taken as level with them, which narrows the chemical potentials' range or fixes them.", "At a charge of −2 the defect can capture a hole from the valence-band top, which frees 1.35 eV. The atoms then move, by 2.6 amu^½ Å in mass-weighted distance, and give 0.12 eV to phonons, so the emission peaks at 1.23 eV. By the forces that set off that motion, the phonons' mean energy is 18 meV, and so the Huang–Rhys factor is 6.6. That makes the band 0.11 eV wide at half its height in the cold, and 0.19 eV at 300 K. The two states' parabolas cross 3.2 eV up, which is the classical barrier to capture without light. Any error in HSE06's gap passes into these energies. Stiff modes rule the phonons' mean energy, so the Huang–Rhys factor is a lower bound. This isn't the light of a transition within Co's own d or f shells, which wasn't calculated. In our tests in GaN, this method's emission peaks were 0.15 to 0.9 eV too low.", "Where Co has a partly filled d or f shell, its levels are less sure, since r²SCAN misplaces such a shell. That near the conduction-band bottom, and at so high a charge, (−1/−2) may not lie in the gap at all, given the error of the correction for the cell's size.", "These numbers aren't settled, and are only for information. With the Fermi level at the valence-band top, the formation energy came out at 2.67 eV at a charge of +2.", "With the Fermi level at the valence-band top, the formation energy is 2.45 eV at a charge of +1 and 8.51 eV at −4. By these runs those charges are never stable, and in a larger cell the defect may not keep them."]}, "run_times": {"this_property": ["Our DFT code, r²SCAN single point, 2 runs (10 atoms): 10 s (25 k-points) and 25 s (120 k-points) on 4 vCPUs (Intel Xeon).", "Our DFT code, r²SCAN single point with band energies, 5 runs (10 atoms): from 6 s (25 k-points, bands at 7 k-points) to 62 s (25 k-points, bands at 63 k-points) on 4 vCPUs, summing to 1.8 min.", "Our DFT code, HSE06 single point with band energies (10 atoms, 64 k-points, bands at 3 k-points): 3.0 min on 16 vCPUs (AMD EPYC).", "Our DFT code, r²SCAN DFPT Γ-point phonons, permittivity and Born charges with their ground state (10 atoms, 80 k-points, 280-point k-mesh for the density and further k-points of its own for the field's response): 2.2 min on 16 vCPUs (AMD EPYC).", "pydefect, finite-size charge corrections, 42 runs: 2 to 4 s each on 4 vCPUs, summing to 94 s.", "Its runs, timed or not, include those on the perfect crystal, and any on an element, but not those behind its hull of competing phases."]}}